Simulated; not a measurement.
{"formula": "MgTiO3", "space_group": "R-3", "property": "the optical frequencies, with the atoms that move in each", "method": {"name": "lattice dynamics at Γ, starting from the crystal as relaxed in HSE06+D3", "program": "our DFT code", "run_in": "HSE06+D3", "as_run": ["Our DFT code calculated the vibrations at Γ by perturbation theory in HSE06+D3, for the relaxed crystal. The force constants come from a coarser k-mesh than usual, and are corrected by the change that r²SCAN shows between the two."], "in_general": "The harmonic frequencies at the zone centre of the primitive cell are calculated in the ground state's own method and magnetic order, for a metal or an insulator. They leave out the longitudinal shift, anharmonicity and the rest of the zone, so they can't show that a crystal is stable. Against 15 or more crystals' measurements, r²SCAN's and HSE06's highest frequency was typically 2 or 3% off, more if soft. Our DFT code gives the force constants, or VASP the forces on displaced atoms, from which our own scripts take them. The scripts impose the crystal's symmetry and the acoustic sum rule, and find the modes."}, "notes": ["Our DFT code calculated the vibrations at Γ by perturbation theory in HSE06+D3, for the relaxed crystal. The force constants come from a coarser k-mesh than usual, and are corrected by the change that r²SCAN shows between the two."], "values": {"lowest_optical_vibration_at_Γ_in_cm⁻¹": 234, "highest_vibration_at_Γ_without_the_longitudinal_shift_in_cm⁻¹": 746}, "structure": {"cell": {"a": 5.004, "c": 13.707}, "sites": [["Mg", "6c", 0, 0, 0.145], ["Ti", "6c", 0, 0, 0.3554], ["O", "18f", 0.0183, 0.3718, 0.9201]], "relaxed_in": "HSE06+D3", "starting_structure": "a measured one from the Crystallography Open Database"}, "notes_on_the_results": {"notes": ["Optical vibrations at Γ in cm⁻¹, each with the element that has the largest share of its kinetic energy: 234 (77% Ti), 286 (×2, 39% O), 294 (×2, 88% O), 319 (73% Mg), 319 (59% O), 339 (×2, 45% Ti), 341 (×2, 51% Mg), 370 (×2, 44% Mg), 414 (95% O), 430 (47% O), 466 (×2, 92% O), 507 (×2, 62% O), 518 (98% O), 533 (61% O), 572 (×2, 87% O), 669 (×2, 86% O), 742 (93% O), 746 (99% O). In a polar crystal these are the transverse frequencies.", "Each element's frequency in cm⁻¹, if one of its atoms moved in every primitive cell, all in step, with the other atoms held, as a root mean square over sites and directions: Mg 337, Ti 368 and O 492. The root mean square of all the frequencies at Γ, with the three acoustic ones as zero, is 441 cm⁻¹."]}, "run_times": {"this_calculation": ["Our DFT code, HSE06+D3 DFPT Γ-point phonons with their ground state (10 atoms, 4×4×4 k-mesh): 7.8 min on 16 vCPUs (Intel Xeon).", "Our DFT code, r²SCAN DFPT Γ-point phonons with their ground state, 2 runs (10 atoms): 93 s (4×4×4 k-mesh) and 2.3 min (98 k-points) on 16 vCPUs (Intel Xeon).", "Together these used 3.1 vCPU-hours."]}}